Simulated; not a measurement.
{"title": "On CuCl₂(001), one Cu atom takes 2 H in exchange for the surface's halide", "sort": "ligand exchange", "process": "A model of a step in thermal atomic layer etching. Materials and reagents are varied systematically, so this pair needn't be a known or workable etch.", "surface": "CuCl₂(001). The reacting atom is one of the top Cu atoms, chosen for its low coordination. It starts with 4 Cl as neighbours, of which no Cl is terminal.", "notation": "Each energy is that of its equation's right side less the left, so it's negative where energy is released. What isn't in square brackets is a gas.", "series": [{"series": "On chlorides, heavier halides and chlorinated surfaces, a metal atom takes 2 H in exchange for the surface's halide", "what_changes": "the surface", "here": "CuCl₂(001)"}, {"series": "On CuCl₂(001), one Cu atom takes 2 of an anionic ligand in exchange for the surface's halide", "what_changes": "the ligand", "here": "H"}, {"series": "On CuCl₂(001), one Cu atom takes one H after another", "what_changes": "their number", "here": 2}, {"series": "On chlorides, heavier halides and chlorinated surfaces, a metal atom takes as many H as its valence", "what_changes": "the surface", "here": "CuCl₂(001)"}], "method": {"slab": "The slab was cut from the crystal, at r²SCAN+rVV10's lattice, as a stoichiometric and nonpolar one whose ending the learned potential PET-MAD chose. Both its sides were relaxed in r²SCAN+rVV10 before its lowest atoms were held. Its ions start in high spin, all parallel. The searches for lower electronic states keep that order, and no Hubbard U is used. For this record DFT relaxed all but the 30 held atoms of the slab's 90 (Cu₃₀Cl₆₀), in a periodic cell of 13.04 by 13.04 Å at 101° (1.67 nm²) that is 27.5 Å high.", "dft": "Plane-wave PAW DFT in our DFT code, with a cutoff of 570 eV (around which the plane waves fade out), the Γ point alone, Gaussian smearing of 0.02 eV and a dipole correction. Each gas is one molecule in a box, at the same cutoff. Structures were converged on r²SCAN+rVV10's own forces, to 0.03 eV/Å unless a doubt says otherwise, by our optimiser, in which a learned potential only chooses the next point. Each energy is then a single point with a search for lower electronic states, magnetic ones included. The values in HSE06-D3(BJ), rev-vdW-DF2 and RPBE are such single points on r²SCAN+rVV10's structures, and not those methods' own minima or saddles. RPBE has no dispersion term, so can put a state that dispersion binds, as it does a large adsorbed molecule, far too high.", "search": "Each changed surface was searched with the potential PET-MAD-S 1.6, learned from r²SCAN without spin, with D3(BJ) added, in 144 to 480 relaxations from random starts, short hot dynamics, ligands placed anew and hops of anions. The lowest forms were then annealed and ranked again by a second learned potential, for further starts. Only forms in which every ligand is whole and bonded to the reacting atom, and no other metal atom has moved by over 1.6 Å, were counted. Those counts include a deeper search, from new starts and with more moves of anions, for the surface with 2 H on its Cu atom and 2 Cl fewer and the surface without its Cu atom and 2 Cl. The vacancy was also searched without the limit on moves, which gained 0.1 eV at most. Molecules' shapes and spins were searched with the learned potential OrbMol-v2. DFT relaxed the lowest one or few of each, and its own lowest is given. A lower form may exist.", "crystal": "The bulk crystal is CuCl₂ in the space group C2/m, relaxed in r²SCAN+rVV10, with a 7×7×4 mesh of k-points. It starts as a ferromagnet, and its largest moment in μB ends at 0.7 in HSE06-D3(BJ), 0.5 in RPBE, 0.5 in rev-vdW-DF2 and 0.6 in r²SCAN+rVV10."}, "known_errors": ["This sort missed our check against the temperatures at which chlorosilanes and TiCl₄ begin to etch fluoride powders, which tests only an order. Over 17 cases, the energy of an atom's whole removal from one flat face in r²SCAN+rVV10 put 28 of 38 like pairs (74%) in the measured order, where the mark was 75% and chance gives 50%. Those cases rest on seven slabs, and no other ligand or sort of surface was tested.", "A search with twice the effort and another seed led DFT to a form of one of the changed surfaces over 0.1 eV lower in 11 of 46 repeated cases (by up to 1.33 eV). Those repeats were made without any deeper search. On halides, slabs with 1.5 to 2.1 times the atoms changed 12 cases' energies by 0.076 eV on average (2.1% of their mean size), and by at most 0.22. VASP, on the same structures and where it found the same total moments, changed 26 cases' energies by 0.035 eV on average (1.3% of their mean size), and by at most 0.18. A finer k-mesh changed 24 cases' energies by 0.007 eV on average (0.2% of their mean size), and by at most 0.08.", "With two or more ligands on the atom, one search alone can miss a far lower form. ", "Molecules and crystals passed our check of the changes between like cases, against measured or tabulated enthalpies, which include the vibrations that these energies lack. r²SCAN+rVV10's mean errors, with their shares of the enthalpies' mean size, were 0.17 eV (5%) for 19 sublimations of halides, 0.10 eV (9%) for 13 gaseous dimers and adducts, 0.31 eV (33%) for 9 gas reactions that each exchange two to four F for Cl (half of it from InF₃ alone) and 0.33 eV (35%) for 4 reactions that form gaseous acetylacetonates. In the first two groups its values mostly lie above the enthalpies. On r²SCAN+rVV10's structures the four shares were 4, 8, 50 and 52% in HSE06-D3(BJ); 11, 10, 39 and 46% in rev-vdW-DF2; 43, 42, 41 and 53% in RPBE; 4, 5, 35 and 24% in ωB97M-V.", "Energies are electronic ones, extrapolated to no smearing, with no zero-point, thermal or entropy terms and no spin–orbit coupling. They hold for this slab and coverage, and the slab's size wasn't varied for this case.", "These are differences between minima. No barrier was calculated, nor any decomposition of the ligands, and each gas is the one written molecule, though some would condense or form larger ones."], "doubts": ["Some of these results are doubtful; see the notes after them."], "values": [{"quantity": "energy to take up the last ligand from its acid", "definition": "[the surface with 1 H on its Cu atom and 1 Cl fewer] + H₂ → [the surface with 2 H on its Cu atom and 2 Cl fewer] + HCl", "eV": {"r²SCAN+rVV10": 0.31, "HSE06-D3(BJ)": 0.33, "rev-vdW-DF2": 0.23, "RPBE": -0.3}, "agreement": "The 3 methods with dispersion agree on the sign, and span 0.10 eV, or 32% of r²SCAN+rVV10's value. RPBE, without dispersion, has the opposite sign to r²SCAN+rVV10."}, {"quantity": "energy for the atom to leave with its ligands", "definition": "[the surface with 2 H on its Cu atom and 2 Cl fewer] → [the surface without its Cu atom and 2 Cl] + CuH₂", "eV": {"r²SCAN+rVV10": 4.73, "HSE06-D3(BJ)": 4.44, "rev-vdW-DF2": 4.41, "RPBE": 3.71}, "agreement": "The 3 methods with dispersion agree on the sign, and span 0.32 eV, or 7% of r²SCAN+rVV10's value. RPBE, without dispersion, has the same sign as r²SCAN+rVV10."}, {"quantity": "energy for the atom to leave as its plain halide", "definition": "[the starting surface] → [the surface without its Cu atom and 2 Cl] + CuCl₂", "eV": {"r²SCAN+rVV10": 3.57, "HSE06-D3(BJ)": 3.71, "rev-vdW-DF2": 2.79, "RPBE": 1.26}, "agreement": "The 3 methods with dispersion agree on the sign, and span 0.92 eV, or 26% of r²SCAN+rVV10's value. RPBE, without dispersion, has the same sign as r²SCAN+rVV10."}, {"quantity": "energy of the whole removal from this site", "definition": "[the starting surface] + 2 H₂ → [the surface without its Cu atom and 2 Cl] + CuH₂ + 2 HCl", "eV": {"r²SCAN+rVV10": 6.1, "HSE06-D3(BJ)": 6.01, "rev-vdW-DF2": 5.16, "RPBE": 3.5}, "agreement": "The 3 methods with dispersion agree on the sign, and span 0.94 eV, or 15% of r²SCAN+rVV10's value. RPBE, without dispersion, has the same sign as r²SCAN+rVV10."}, {"quantity": "energy of the whole removal from the bulk crystal", "definition": "[one Cu atom's share of the bulk crystal] + 2 H₂ → CuH₂ + 2 HCl", "eV": {"r²SCAN+rVV10": 4.55, "HSE06-D3(BJ)": 4.41, "rev-vdW-DF2": 3.94, "RPBE": 2.78}, "agreement": "The 3 methods with dispersion agree on the sign, and span 0.61 eV, or 13% of r²SCAN+rVV10's value. RPBE, without dispersion, has the same sign as r²SCAN+rVV10."}], "notes": ["In 5 of the slabs the program warned of a lower magnetic state than the order that is kept.", "In the search for the surface with 1 H on its Cu atom and 1 Cl fewer, the learned potential met a form 0.81 eV below its own lowest, in which a ligand broke up or bonded to another atom than a metal's, and which DFT didn't calculate. That form was passed over, so the state may be metastable.", "In the search for the surface with 2 H on its Cu atom and 2 Cl fewer, the learned potential met a form 1.09 eV below its own lowest, in which a ligand broke up or bonded to another atom than a metal's, and which DFT didn't calculate (DFT met a form 0.11 eV lower in which a ligand broke up or bonded to another atom than a metal's). That form was passed over, so the state may be metastable.", "In RPBE and rev-vdW-DF2 a slab has next to no gap where r²SCAN+rVV10 gives it one, so those values are less sure.", "HSE06-D3(BJ)'s values are less sure, since the program warned of the surface with 2 H on its Cu atom and 2 Cl fewer and the surface without its Cu atom and 2 Cl (lower energy magnetic state).", "rev-vdW-DF2's values are less sure, since the program warned of the starting surface, the surface with 1 H on its Cu atom and 1 Cl fewer, the surface with 2 H on its Cu atom and 2 Cl fewer, the surface without its Cu atom and 2 Cl and CuCl₂ (lower energy magnetic state, fractionally occupied shell).", "RPBE's values are less sure, since the program warned of the starting surface, the surface with 1 H on its Cu atom and 1 Cl fewer, the surface with 2 H on its Cu atom and 2 Cl fewer, the surface without its Cu atom and 2 Cl and CuCl₂ (lower energy magnetic state, changed orbitals)."], "states": {"about": "All of these are r²SCAN+rVV10's, unless a key names another method. An atom's number is its place in the cell, and a bonded neighbour is any atom within about 1.3 times the sum of the covalent radii. Atoms' moments are Hirshfeld's. A slab's gap and edges are those of the whole thin slab at its k-points, surface states and underside included, so they aren't the material's own. Where a molecule has no bound empty level, its LUMO is a state of its box. The dipole is the whole cell's, and is positive where its positive end is on top. Numbers differ from state to state. Positions are those of the reacting atom, its ligands and their bonded neighbours, or of the atoms around a vacancy, with the vacuum along +z.", "each": [{"state": "the starting surface", "formula": "Cu₃₀Cl₆₀", "bonded_neighbours_Å": {"Cu22": "Cl46 2.28, Cl54 2.28, Cl73 2.28, Cl81 2.28"}, "bonds_that_tie_it_to_the_surface_Å": {"Cu22": [2.28, 2.28, 2.28, 2.28]}, "bader_charges_e": {"Cu22": 1.01}, "moments_muB": {"cell": 30.0, "Cu22": 0.58, "sizes on the other Cu": "0.58 to 0.58"}, "gap_eV": {"r²SCAN+rVV10": 0.87, "HSE06-D3(BJ)": 2.53}, "band_edges_from_the_vacuum_eV": {"r²SCAN+rVV10": {"highest_filled": -7.12, "lowest_empty": -6.25}, "HSE06-D3(BJ)": {"highest_filled": -7.99, "lowest_empty": -5.46}}, "dipole_e_Å": 0.0, "positions_Å": "Cu22 5.84 7.99 13.11; Cl46 7.50 8.77 11.75; Cl54 5.40 6.21 11.75; Cl73 6.27 9.77 14.47; Cl81 4.18 7.21 14.47"}, {"state": "the surface with 1 H on its Cu atom and 1 Cl fewer", "formula": "Cu₃₀HCl₅₉", "other_starts_relaxed_by_dft_lie_higher_by_eV": [0.07, 0.54], "bonded_neighbours_Å": {"Cu22": "H90 1.64, Cl54 2.20, Cl73 2.27, Cl46 2.40"}, "bonds_that_tie_it_to_the_surface_Å": {"Cu22": [2.2, 2.27, 2.4]}, "ligands'_bonds_to_metal_atoms_Å": ["H: H90–Cu22 1.64, H90–Cu25 1.63"], "rise_from_its_starting_place_Å": -0.1, "bader_charges_e": {"Cu22": 0.87, "H90": -0.17}, "moments_muB": {"cell": 28.0, "Cu22": 0.22, "sizes on the other Cu": "0.20 to 0.58"}, "gap_eV": {"r²SCAN+rVV10": 0.84, "HSE06-D3(BJ)": 2.53}, "dipole_e_Å": 0.02}, {"state": "the surface with 2 H on its Cu atom and 2 Cl fewer", "formula": "Cu₃₀H₂Cl₅₈", "other_starts_relaxed_by_dft_lie_higher_by_eV": [1.11], "bonded_neighbours_Å": {"Cu22": "H90 1.59, H89 1.59, Cl53 2.32, Cl79 2.33"}, "bonds_that_tie_it_to_the_surface_Å": {"Cu22": [2.32, 2.33]}, "ligands'_bonds_to_metal_atoms_Å": ["H: H89–Cu18 1.59, H89–Cu22 1.59", "H: H90–Cu18 1.59, H90–Cu22 1.59"], "rise_from_its_starting_place_Å": -0.07, "bader_charges_e": {"Cu22": 0.75, "H89": -0.16, "H90": -0.16, "sum over the ligands": -0.32}, "moments_muB": {"cell": 28.0, "Cu22": 0.01, "sizes on the other Cu": "0.01 to 0.58"}, "gap_eV": {"r²SCAN+rVV10": 0.85, "HSE06-D3(BJ)": 2.51}, "band_edges_from_the_vacuum_eV": {"r²SCAN+rVV10": {"highest_filled": -7.13, "lowest_empty": -6.28}, "HSE06-D3(BJ)": {"highest_filled": -8.0, "lowest_empty": -5.49}}, "dipole_e_Å": 0.0, "positions_Å": "Cu18 7.69 10.29 13.04; Cu22 6.05 8.28 13.04; Cl53 5.57 6.41 11.74; Cl79 4.35 7.44 14.40; H89 7.24 8.99 12.25; H90 6.52 9.57 13.83"}, {"state": "H₂", "formula": "H₂", "bonded_neighbours_Å": {"H1": "H2 0.74"}, "bader_charges_e": {"H1": 0.0, "H2": 0.0}}, {"state": "HCl", "formula": "HCl", "bonded_neighbours_Å": {"H1": "Cl2 1.28"}, "bader_charges_e": {"H1": 0.29, "Cl2": -0.29}}, {"state": "the surface without its Cu atom and 2 Cl", "formula": "Cu₂₉Cl₅₈", "other_starts_relaxed_by_dft_lie_higher_by_eV": [0.18, 0.59], "bonded_neighbours_Å": {"Cl53": "Cu24 2.13, Cu10 2.65", "Cl45": "Cu18 2.13, Cu6 2.65", "Cu24": "Cl53 2.13, Cl84 2.23, Cl61 2.26, Cl81 2.55", "Cu18": "Cl45 2.13, Cl69 2.23, Cl39 2.26, Cl70 2.55", "Cu10": "Cl54 2.27, Cl51 2.28, Cl62 2.29, Cl59 2.32, Cl53 2.65", "Cu6": "Cl54 2.27, Cl51 2.28, Cl46 2.29, Cl43 2.32, Cl45 2.65"}, "moments_muB": {"cell": 29.0, "sizes on the other Cu": "0.57 to 0.59"}, "gap_eV": {"r²SCAN+rVV10": 0.5, "HSE06-D3(BJ)": 2.05}, "dipole_e_Å": 0.07, "positions_Å": "Cu6 9.26 7.32 13.03; Cu10 7.19 4.78 13.03; Cu18 7.91 10.75 12.78; Cu24 3.55 5.42 12.78; Cl45 7.45 8.87 11.88; Cl53 5.30 6.25 11.88"}, {"state": "CuH₂", "formula": "CuH₂", "bonded_neighbours_Å": {"Cu1": "H3 1.49, H2 1.49"}, "bader_charges_e": {"Cu1": 0.42, "H2": -0.21, "H3": -0.21}, "moments_muB": {"molecule": 1.0, "Cu1": 0.57, "H2": 0.21, "H3": 0.21}, "homo_lumo_gap_eV": {"r²SCAN+rVV10": 1.65, "HSE06-D3(BJ)": 2.93}, "positions_Å": "Cu1 7.63 7.80 7.61; H2 7.68 9.25 7.93; H3 8.38 6.75 8.38"}, {"state": "CuCl₂", "formula": "CuCl₂", "bonded_neighbours_Å": {"Cu1": "Cl2 2.03, Cl3 2.03"}, "bader_charges_e": {"Cu1": 0.87, "Cl3": -0.43}, "moments_muB": {"molecule": 1.0, "Cu1": 0.49, "Cl2": 0.26, "Cl3": 0.26}}]}, "notes_on_the_results": {"doubts": ["In the surface with 2 H on its Cu atom and 2 Cl fewer, the moment of Cu18 (now 0.0 μB) has changed size, so electrons have moved or paired, which the equation doesn't show.", "In the surface with 2 H on its Cu atom and 2 Cl fewer Cu22 has lost its one unpaired spin, so it has gained or lost an electron, which the equation doesn't show.", "In the surface with 2 H on its Cu atom and 2 Cl fewer two Cu atoms are only 2.59 Å apart, against 3.30 at the start, so they may have bonded."]}, "run_times": ["r²SCAN+rVV10 relaxation in our DFT code, with the learned potential PET-MAD choosing the steps, 14 runs (87 to 90 atoms): 189 to 669 s each on 16 vCPUs (AMD EPYC, Intel Xeon).", "r²SCAN+rVV10 single point in our DFT code, with a search for lower electronic states, 14 runs (87 to 90 atoms): 120 to 553 s each on 16 vCPUs (AMD EPYC, AMD EPYC 9R45, Intel Xeon, Intel Xeon 6975P-C).", "search for low forms with the learned potential PET-MAD and D3(BJ), 7 runs (87 to 90 atoms): 718 to 1,837 s each on 16 vCPUs (AMD EPYC, Intel Xeon).", "search for low forms with the learned potential PET-MAD and D3(BJ) (90 atoms): 885 s on 32 vCPUs (Intel Xeon).", "rev-vdW-DF2 single point in our DFT code, with a search for lower electronic states, 5 runs (87 to 90 atoms): 92 to 283 s each on 16 vCPUs (AMD EPYC, Intel Xeon).", "RPBE single point in our DFT code, with a search for lower electronic states, 5 runs (87 to 90 atoms): 75 to 93 s each on 16 vCPUs (AMD EPYC).", "HSE06-D3(BJ) single point in our DFT code, with a search for lower electronic states, 3 runs (87 to 90 atoms): 19 to 24 s each on one H200.", "anneals by molecular dynamics, and relaxations with a learned potential, and not DFT, 4 runs (87 to 90 atoms): 73 to 128 s each on one shared H100.", "HSE06-D3(BJ) single point in our DFT code, with a search for lower electronic states, 2 runs (90 atoms): 24 to 35 s each on one H100.", "search for a molecule's low forms with the learned potential OrbMol-v2, 4 runs (2 to 3 atoms): 9 to 16 s each on 8 vCPUs (AMD EPYC, Intel Xeon).", "r²SCAN+rVV10 relaxation of a molecule in our DFT code, with the learned potential OrbMol-v2 choosing the steps, 4 runs (2 to 3 atoms): 10 to 84 s each on 16 vCPUs (AMD EPYC, Intel Xeon).", "r²SCAN+rVV10 single point of a molecule in our DFT code, with a search for lower electronic states, 4 runs (2 to 3 atoms): 37 to 78 s each on 8 vCPUs (AMD EPYC).", "rev-vdW-DF2 single point of a molecule in our DFT code, with a search for lower electronic states, 4 runs (2 to 3 atoms): 16 to 66 s each on 8 vCPUs (AMD EPYC).", "RPBE single point of a molecule in our DFT code, with a search for lower electronic states, 4 runs (2 to 3 atoms): 8 to 74 s each on 8 vCPUs (AMD EPYC).", "HSE06-D3(BJ) single point of a molecule in our DFT code, with a search for lower electronic states, 3 runs (2 to 3 atoms): 17 to 36 s each on 8 vCPUs (AMD EPYC).", "ωB97M-V single point of a molecule in our DFT code, with a search for lower electronic states, 2 runs (2 atoms): 60 to 71 s each on 8 vCPUs (AMD EPYC).", "a run of our DFT code that needed more memory (3 atoms): 56 s on 8 vCPUs (AMD EPYC).", "ωB97M-V single point of a molecule in our DFT code, with a search for lower electronic states (3 atoms): 72 s on 16 vCPUs (AMD EPYC).", "HSE06-D3(BJ) single point of a molecule in our DFT code, with a search for lower electronic states (3 atoms): 17 s on one H200.", "ωB97M-V single point of a molecule in our DFT code, with a search for lower electronic states (3 atoms): 19 s on one H200.", "r²SCAN+rVV10 single point of the bulk crystal in our DFT code, with a search for lower electronic states (3 atoms): 8 s on 16 vCPUs (AMD EPYC).", "rev-vdW-DF2 single point of the bulk crystal in our DFT code, with a search for lower electronic states (3 atoms): 7 s on 16 vCPUs (AMD EPYC).", "RPBE single point of the bulk crystal in our DFT code, with a search for lower electronic states (3 atoms): 7 s on 16 vCPUs (AMD EPYC).", "HSE06-D3(BJ) single point of the bulk crystal in our DFT code, with a search for lower electronic states (3 atoms): 12 s on one H100."]}